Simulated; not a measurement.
{"material": "amorphous Si₃N₄", "defect": "Cl in place of N", "method": "These results are calculated by density functional theory, in the hybrid HSE06 unless a key names another functional. The film is modelled by 6 periodic cells, with no surface, which were chosen from 32 for a low energy, a wide gap and few dangling bonds. First learned NEP potentials quenched them from the melt at about 20 K/ps and a chosen density, with springs against gas molecules, and the learned PET-MAD-S 1.6 annealed those. r²SCAN then aged each by keeping whichever of over 100 local disturbances lowered it, and r²SCAN+rVV10 relaxed it to zero stress. Plain r²SCAN then relaxed its atoms once more. Each site is a random N atom of a cell. The film only relaxes about the defect, and isn't melted or annealed with it, so an impurity that was there during growth may be bonded otherwise. Our plane-wave PAW DFT code relaxed each charge at fixed volume and spin, first in r²SCAN (500 eV) from distorted starts and from the neighbouring charges' structures, and then in HSE06 (450 eV) from the best of those, at Γ. Spin–orbit coupling and zero-point motion are left out. Charged cells have Kumagai and Oba's correction, and vertical levels that of Gake et al., both in our own code, with the film's dielectric constants from perturbation theory in r²SCAN, at Γ in one to three of its cells.", "known_error": "In our tests, mostly on vacancies, H and main-group guests in oxides and nitrides, a site's thermodynamic level in HSE06 moved by 0.05 eV in VASP at the same structures (root mean square), by 0.2 in a cell four times as large, and by 0.2 with 60% more starts, which moved a mean of six sites by 0.1. Most hardly moved, and a few by 1 eV or more. Those starts moved HSE06's vertical levels by 0.4 eV, and formation energies in both HSE06 and r²SCAN by 0.2, apart from two sites in Si₃N₄. Where we compared them, HSE06's gaps of such cells lay from about 1.5 eV under measured ones (SiO₂ and AlN) to about 1 over (Nb₂O₅), so whether a level near an edge is in a real film's gap isn't settled.", "check_against_measurements": "We found no measured level of an identified defect in an amorphous nitride. In HSE06, eleven vertical levels in amorphous oxides were 0.9 eV from measured absorption, photoemission and detrapping energies (root mean square), which misses our bar of 0.6, though an absorption also has the attraction that these leave out. The error in a change was 1.2 eV, against 2.1 for predicting none. HSE06's thermodynamic levels in two silicate glasses failed against redox potentials in melts: under 80% of pairs were in order, and changes were worse than predicting none. A melt compensates each charge and these cells don't, and the errors follow the defect's charge, by about 1 eV for each unit.", "warnings": ["Some of these results are doubtful; see the notes after them."], "definitions": "A level is the Fermi level at which two relaxed charges are equal in energy, whatever barrier lies between them. A vertical level keeps the atoms of its first charge, and has no attraction between electron and hole. Each method's edges are its own highest filled and lowest empty levels of the same cell with nothing added. They can be tail states, and they and the film's own traps can lie on the miscoordinated atoms that a fast quench leaves. U is the level at which a charge gains an electron less that at which it loses one. It is given only at sites where every carrier is on or beside the defect, so its mean needn't be the difference of the mean levels. A carrier counts as spread if under about half of it lies in a sphere of 15 atoms' volume. So small a cell can't hold a shallow, hydrogen-like state. A state with no unpaired electron is spin-restricted. Each method has its own state of each charge, which is the lowest that it found, except that one with a spread carrier has to be 0.7 eV lower to count, and one with a carrier trapped elsewhere 0.5 eV. Charges that weren't tried can be lower, as the film itself can trap further carriers. A bond is any contact within 0.45 Å of the covalent radii's sum that no third atom bridges at over 80°. Formation energies have the Fermi level at the method's own valence edge, and exchange atoms with Cl₂ molecules and N₂ molecules. They leave out what the glass itself gained, where undoing the defect shows a gain. An atom's spin or share is that in its Voronoi cell.", "charges_tried": ["+2", "+1", "0", "−1"], "site": "4 of 6", "place_angstrom": [7.79, 4.11, 5.99], "bonds_of_the_N_that_was_there_in_r2scan": "Si at 1.73, Si at 1.74, Si at 1.75 Å", "the_host_cells_atoms_by_number_of_bonds_in_r2scan": {"N": {"2": 3, "3": 56, "4": 5}, "Si": {"4": 46, "5": 2}}, "structure_before_relaxing_made_from_the_r2scan_host": {"lattice_angstrom": [[10.895, -0.11, -0.23], [-0.111, 10.593, 0.037], [-0.231, 0.037, 10.568]], "positions_angstrom": {"N1": [8.18, 4.23, 0.93], "N2": [6.52, 0.1, 9.46], "N3": [7.82, 9.2, 4.79], "N4": [3.16, 2.53, 0.58], "N5": [0.16, 4.86, 8.09], "N6": [5.73, 0.32, 6.84], "N7": [5.23, 3.56, 2.25], "N8": [5.9, 0.13, 4.06], "N9": [1.57, 10.33, 7.78], "N10": [7.11, 6.58, 0.59], "N11": [5.29, 4.15, 7.15], "N12": [2.09, 9.65, 10.44], "N13": [7.27, 9.54, 2.02], "N14": [4.32, 7.58, 6.56], "N15": [3.23, 3.65, 5.17], "N16": [2.48, 4.24, 2.72], "N17": [7.47, 2.34, 8.16], "N18": [1.25, 0.19, 2.22], "N19": [9.86, 2.35, 6.88], "N20": [9.54, 6.27, 9.98], "N21": [8.59, 1.46, 0.4], "N22": [4.88, 6.47, 9.06], "N23": [1.02, 7.09, 6.51], "N24": [9.58, 3.28, 4.01], "N25": [4.81, 5.26, 4.49], "N26": [6.9, 1.74, 2.34], "N27": [1.92, 1.7, 6.45], "N28": [6.91, 8.38, 7.76], "N29": [8.71, 10.39, 7.96], "N30": [4.51, 9.2, 8.72], "N31": [4.66, 8.19, 0.63], "N32": [4.71, 6.1, 1.79], "N33": [8.92, 7.16, 2.11], "N34": [7.29, 5.13, 8.63], "N35": [2.18, 9.92, 4.8], "N36": [9.76, 3.53, 9.56], "N37": [10.87, 2.75, 1.55], "N38": [7.17, 5.26, 3.31], "N39": [8.37, 8.78, 10.25], "N40": [5.85, 2.62, 10.38], "N41": [1.22, 1.8, 4.05], "N42": [1.27, 2.48, 8.97], "N43": [5.33, 8.03, 3.6], "N44": [9.33, 7.93, 6.5], "N45": [3.6, 4.05, 9.38], "N46": [-0.28, 8.82, 8.97], "N47": [2.66, 8.55, 2.48], "N48": [1.31, 4.8, 0.21], "N49": [10.42, 10.21, 5.78], "N50": [2.99, 6.85, 4.39], "N51": [9.47, 0.51, 3.03], "N52": [5.72, 2.46, 4.88], "N53": [2.82, 5.52, 7.28], "N54": [0.02, 5.5, 2.73], "N55": [2.38, 7.81, 8.79], "N56": [3.78, 1.49, 3.0], "N57": [8.13, 1.24, 5.53], "N58": [3.88, 1.31, 8.79], "N59": [9.49, 5.95, 4.81], "N60": [0.95, 4.51, 5.32], "N61": [0.29, 7.95, 4.06], "N62": [0.25, 8.2, 1.18], "N63": [6.75, 6.78, 5.57], "Si64": [7.53, 9.54, 8.91], "Si65": [2.08, 3.61, 10.06], "Si66": [6.29, 0.96, 5.51], "Si67": [5.5, 5.11, 2.94], "Si68": [5.27, 7.87, 7.98], "Si69": [10.62, 7.15, 2.35], "Si70": [8.03, 5.71, 1.96], "Si71": [4.94, 7.01, 5.02], "Si72": [5.34, 6.65, 0.23], "Si73": [1.35, 0.1, 6.06], "Si74": [7.65, 8.09, 6.18], "Si75": [7.79, 5.53, 4.99], "Si76": [4.2, 5.05, 8.19], "Si77": [5.13, 0.16, 8.33], "Si78": [10.46, 7.28, 5.35], "Si79": [6.63, 3.06, 1.33], "Si80": [-0.21, 3.17, 8.38], "Si81": [4.85, 3.74, 5.55], "Si82": [8.1, 0.59, 1.91], "Si83": [1.75, 2.88, 5.28], "Si84": [2.38, 0.58, 3.5], "Si85": [2.02, 8.28, 4.08], "Si86": [7.11, 1.65, 9.69], "Si87": [3.44, 8.7, 9.91], "Si88": [10.62, 5.05, 9.49], "Si89": [6.99, 3.97, 7.55], "Si90": [8.9, 2.9, 5.45], "Si91": [9.89, 9.35, 7.28], "Si92": [9.53, 2.9, 0.5], "Si93": [7.93, 5.56, 10.0], "Si94": [7.91, 8.21, 1.15], "Si95": [9.12, -0.08, 4.68], "Si96": [0.98, 4.37, 1.87], "Si97": [1.35, 9.15, 8.96], "Si98": [4.19, 7.75, 2.26], "Si99": [2.68, 7.22, 7.19], "Si100": [3.54, 2.98, 2.14], "Si101": [11.0, 1.32, 2.58], "Si102": [2.93, 5.1, 4.26], "Si103": [5.48, 1.63, 3.37], "Si104": [6.51, 9.3, 3.63], "Si105": [1.56, 9.36, 1.39], "Si106": [1.18, 5.39, 6.84], "Si107": [2.27, 1.35, 8.1], "Si108": [10.42, 4.69, 4.07], "Si109": [8.53, 1.32, 7.27], "Si110": [9.9, 7.98, 10.1], "Si111": [4.21, 2.55, 9.93], "Cl112": [7.79, 4.11, 5.99]}}, "gap_in_hse06_ev": 4.14, "gap_in_r2scan_ev": 3.26, "levels": [{"charges": "+2/+1", "above_valence_edge_in_hse06_ev": 1.69, "below_conduction_edge_in_hse06_ev": 2.45, "above_valence_edge_in_r2scan_ev": 1.0, "notes_on_hse06": ["Here a carrier lies mainly on the film's atoms beyond the defect's first neighbours at charge +1, in a trap that the film has anyway or that the defect made."]}, {"charges": "+1/0", "above_valence_edge_in_hse06_ev": 1.17, "below_conduction_edge_in_hse06_ev": 2.97, "above_valence_edge_in_r2scan_ev": 0.64, "notes_on_hse06": ["Here a carrier lies mainly on the film's atoms beyond the defect's first neighbours at charge +1, in a trap that the film has anyway or that the defect made."]}, {"charges": "0/−1", "above_valence_edge_in_hse06_ev": 2.88, "below_conduction_edge_in_hse06_ev": 1.26, "above_valence_edge_in_r2scan_ev": 2.12, "notes_on_hse06": ["Here a carrier lies mainly on the film's atoms beyond the defect's first neighbours at charge −1, in a trap that the film has anyway or that the defect made."]}, {"charges": "+2/0", "above_valence_edge_in_hse06_ev": 1.43, "below_conduction_edge_in_hse06_ev": 2.71, "above_valence_edge_in_r2scan_ev": 0.82}], "states_in_hse06": [{"charge": "+2", "unpaired_electrons": 0, "lowest_of_the_charges_tried_at_fermi_levels": "below 1.43 eV", "formation_energy_in_hse06_ev": -0.36, "formation_energy_in_r2scan_ev": 0.94, "correction_included_in_hse06_ev": 1.08, "bonds_of_the_added_Cl": "Si at 2.14, Si at 2.37 Å", "unpaired_electrons_tried_in_either_method": [0], "starts": {"HSE06": 1, "r²SCAN": 11}, "largest_force_ev_per_angstrom": 0.01, "relaxed_positions_of_atoms_that_moved_over_0.15_angstrom": {"N1": [8.24, 3.94, 1.17], "N2": [6.51, -0.14, 9.48], "N3": [7.78, 9.37, 4.82], "N4": [3.04, 2.41, 0.58], "N6": [6.24, 0.54, 6.99], "N7": [5.28, 3.68, 1.98], "N8": [5.81, 0.27, 4.09], "N10": [7.07, 6.8, 0.58], "N13": [7.22, 9.69, 2.07], "N14": [4.36, 7.43, 6.48], "N15": [3.19, 3.83, 5.19], "N17": [7.42, 2.26, 8.48], "N19": [9.75, 2.18, 7.03], "N20": [9.39, 6.16, 10.08], "N21": [8.62, 1.27, 0.49], "N24": [9.29, 3.42, 4.07], "N26": [7.18, 2.01, 2.67], "N28": [6.92, 8.24, 7.7], "N30": [4.46, 9.2, 8.48], "N31": [4.64, 8.29, 0.5], "N33": [8.76, 7.36, 2.54], "N34": [6.7, 4.54, 9.77], "N38": [7.22, 5.05, 3.25], "N40": [5.7, 2.13, 10.57], "N43": [5.27, 8.18, 3.51], "N45": [3.65, 3.95, 9.49], "N52": [5.73, 2.62, 4.92], "N53": [2.74, 5.42, 7.39], "N60": [0.67, 4.26, 5.52], "N63": [6.87, 6.97, 5.15], "Si64": [7.57, 9.34, 8.94], "Si67": [5.57, 5.17, 2.79], "Si70": [7.98, 3.56, 2.92], "Si71": [4.96, 7.07, 4.88], "Si75": [8.02, 6.43, 3.94], "Si79": [6.49, 3.53, 0.65], "Si81": [4.84, 3.88, 5.59], "Si82": [8.15, 0.65, 2.05], "Si86": [7.08, 1.35, 9.92], "Si88": [10.52, 4.96, 9.56], "Si89": [6.72, 3.79, 8.2], "Si90": [9.08, 2.77, 5.62], "Si92": [9.52, 2.75, 0.52], "Si93": [7.85, 5.56, 10.62], "Si94": [7.87, 8.23, 1.3], "Si98": [4.21, 7.87, 2.14], "Si102": [3.08, 5.19, 4.1], "Si103": [5.54, 1.8, 3.36], "Si106": [1.09, 5.29, 6.92], "Si109": [8.09, 1.13, 7.32], "Si111": [4.11, 2.33, 9.97], "Cl112": [8.06, 4.6, 6.73]}}, {"charge": "+1", "unpaired_electrons": 1, "carriers": "some trapped elsewhere in the film", "formation_energy_in_hse06_ev": 1.32, "formation_energy_in_r2scan_ev": 1.94, "correction_included_in_hse06_ev": 0.57, "bonds_of_the_added_Cl": "Si at 2.12, Si at 2.29 Å", "atoms_with_most_spin": [{"atom": "Si79", "spin": 0.44, "from_the_added_atom_angstrom": 4.9, "bonds": "N at 1.70, N at 1.79, N at 1.89 Å"}, {"atom": "N7", "spin": 0.16, "from_the_added_atom_angstrom": 5.2, "bonds": "Si at 1.70, Si at 1.73, Si at 1.84 Å"}], "other_minima": [{"uncorrected_energy_over_this_in_hse06_ev": 0.21, "unpaired_electrons": 1}, {"uncorrected_energy_over_this_in_hse06_ev": 1.42, "unpaired_electrons": 1}], "unpaired_electrons_tried_in_either_method": [1], "starts": {"HSE06": 4, "r²SCAN": 23}, "largest_force_ev_per_angstrom": 0.011, "relaxed_positions_of_atoms_that_moved_over_0.15_angstrom": {"N1": [8.32, 4.0, 1.09], "N2": [6.52, -0.07, 9.5], "N3": [7.76, 9.37, 4.81], "N6": [6.24, 0.51, 6.97], "N7": [5.09, 3.45, 2.38], "N8": [5.83, 0.31, 4.03], "N10": [7.09, 6.84, 0.53], "N13": [7.22, 9.71, 2.05], "N14": [4.38, 7.46, 6.48], "N15": [3.19, 3.81, 5.18], "N17": [7.45, 2.28, 8.42], "N19": [9.79, 2.2, 6.97], "N21": [8.64, 1.31, 0.47], "N24": [9.32, 3.42, 4.01], "N26": [7.22, 2.04, 2.67], "N30": [4.49, 9.21, 8.53], "N33": [8.75, 7.37, 2.53], "N34": [6.92, 4.66, 9.55], "N38": [7.22, 5.02, 3.23], "N40": [5.76, 2.32, 10.54], "N43": [5.28, 8.17, 3.51], "N52": [5.72, 2.61, 4.97], "N60": [0.69, 4.29, 5.49], "N63": [6.87, 6.96, 5.15], "Si64": [7.56, 9.38, 8.95], "Si67": [5.55, 5.03, 2.8], "Si69": [10.49, 7.18, 2.43], "Si70": [8.02, 3.56, 2.84], "Si71": [5.0, 7.07, 4.88], "Si75": [8.01, 6.42, 3.91], "Si79": [6.55, 3.81, 0.46], "Si81": [4.85, 3.89, 5.59], "Si82": [8.14, 0.69, 2.04], "Si86": [7.1, 1.44, 9.91], "Si89": [6.79, 3.82, 8.09], "Si90": [9.1, 2.76, 5.57], "Si93": [7.93, 5.65, 10.53], "Si102": [3.08, 5.17, 4.1], "Si103": [5.49, 1.92, 3.33], "Si104": [6.44, 9.47, 3.61], "Si109": [8.08, 1.12, 7.29], "Si111": [4.15, 2.39, 10.0], "Cl112": [8.06, 4.55, 6.55]}}, {"charge": "0", "unpaired_electrons": 0, "carriers": "on or beside the defect", "lowest_of_the_charges_tried_at_fermi_levels": "above 1.43 eV and below 2.88 eV", "formation_energy_in_hse06_ev": 2.49, "formation_energy_in_r2scan_ev": 2.59, "bonds_of_the_added_Cl": "Si at 2.14, Si at 2.19 Å", "shortest_new_or_shortened_unbridged_contacts_between_the_films_cations": ["Si70–Si79 at 2.26 Å"], "other_minima": [{"uncorrected_energy_over_this_in_hse06_ev": 0.43, "unpaired_electrons": 0, "carriers": "some trapped elsewhere in the film"}], "unpaired_electrons_tried_in_either_method": [0, 2], "starts": {"HSE06": 2, "r²SCAN": 39}, "largest_force_ev_per_angstrom": 0.026, "relaxed_positions_of_atoms_that_moved_over_0.15_angstrom": {"N1": [8.85, 4.37, 1.02], "N2": [6.57, 0.03, 9.6], "N6": [6.31, 0.53, 7.1], "N7": [5.08, 3.51, 2.37], "N8": [5.64, -0.05, 4.36], "N10": [7.12, 6.77, 0.53], "N17": [7.48, 2.36, 8.42], "N21": [8.53, 1.5, 0.6], "N24": [9.27, 3.49, 3.87], "N26": [6.57, 1.33, 2.46], "N30": [4.52, 9.26, 8.58], "N33": [8.83, 7.38, 2.53], "N34": [7.05, 4.95, 9.23], "N38": [7.2, 5.27, 3.15], "N39": [8.44, 8.82, 10.39], "N40": [5.79, 2.49, 10.58], "N52": [5.57, 2.39, 4.96], "N56": [3.63, 1.43, 3.04], "N59": [9.53, 6.08, 4.72], "N60": [0.68, 4.3, 5.47], "N63": [6.88, 7.0, 5.22], "Si70": [8.12, 4.0, 2.52], "Si75": [8.03, 6.55, 3.93], "Si77": [5.28, 0.2, 8.41], "Si79": [6.45, 2.78, 1.64], "Si86": [7.1, 1.6, 9.91], "Si89": [6.8, 3.89, 8.08], "Si93": [7.96, 5.59, 10.41], "Si102": [3.07, 5.15, 4.12], "Si103": [5.24, 1.39, 3.53], "Si109": [8.15, 1.21, 7.31], "Cl112": [7.9, 4.43, 6.26]}}, {"charge": "−1", "unpaired_electrons": 1, "carriers": "some trapped elsewhere in the film", "lowest_of_the_charges_tried_at_fermi_levels": "above 2.88 eV", "formation_energy_in_hse06_ev": 5.37, "formation_energy_in_r2scan_ev": 4.71, "correction_included_in_hse06_ev": 0.25, "bonds_of_the_added_Cl": "Si at 2.01 Å", "shortest_new_or_shortened_unbridged_contacts_between_the_films_cations": ["Si72–Si79 at 2.60 Å"], "atoms_with_most_spin": [{"atom": "Si90", "spin": 0.49, "from_the_added_atom_angstrom": 3.0, "bonds": "N at 1.73, N at 1.75, N at 1.80 Å"}], "trapped_pairs": [{"what": "a pair of electrons", "mainly_on": [{"atom": "Si79", "share": 0.26, "from_the_added_atom_angstrom": 4.7, "bonds": "N at 1.72, N at 1.78, N at 2.09, Si at 2.60 Å"}, {"atom": "N34", "share": 0.11, "from_the_added_atom_angstrom": 3.0, "bonds": "Si at 1.67, Si at 1.71, Si at 1.78 Å"}, {"atom": "N7", "share": 0.1, "from_the_added_atom_angstrom": 5.3, "bonds": "Si at 1.68, Si at 1.70, Si at 1.80 Å"}]}], "other_minima": [{"uncorrected_energy_over_this_in_hse06_ev": 0.46, "unpaired_electrons": 1}, {"uncorrected_energy_over_this_in_hse06_ev": 1.55, "unpaired_electrons": 1}], "unpaired_electrons_tried_in_either_method": [1], "starts": {"HSE06": 3, "r²SCAN": 44}, "largest_force_ev_per_angstrom": 0.03, "relaxed_positions_of_atoms_that_moved_over_0.15_angstrom": {"N1": [8.34, 4.1, 1.05], "N3": [7.81, 9.35, 4.77], "N7": [5.06, 3.45, 2.49], "N8": [5.93, 0.37, 4.01], "N10": [7.1, 6.87, 0.52], "N13": [7.21, 9.74, 2.02], "N15": [3.2, 3.8, 5.18], "N24": [9.3, 3.5, 3.93], "N26": [7.23, 2.09, 2.64], "N33": [8.74, 7.42, 2.51], "N34": [7.05, 4.73, 9.43], "N38": [7.2, 5.08, 3.22], "N40": [5.77, 2.48, 10.45], "N43": [5.28, 8.21, 3.53], "N52": [5.77, 2.63, 4.99], "N59": [9.51, 6.1, 4.69], "N60": [0.67, 4.3, 5.47], "N63": [6.87, 6.99, 5.16], "Si69": [10.47, 7.23, 2.43], "Si70": [8.0, 3.64, 2.77], "Si71": [5.03, 7.1, 4.91], "Si72": [5.41, 6.48, 0.29], "Si75": [7.99, 6.46, 3.9], "Si79": [6.39, 4.07, 0.27], "Si81": [4.86, 3.89, 5.6], "Si82": [8.12, 0.74, 2.0], "Si86": [7.07, 1.54, 9.83], "Si89": [6.89, 3.91, 7.98], "Si90": [9.54, 2.42, 5.25], "Si93": [7.97, 5.69, 10.5], "Si102": [3.09, 5.19, 4.12], "Si103": [5.54, 1.95, 3.36], "Si104": [6.46, 9.5, 3.6], "Si111": [4.13, 2.43, 9.99], "Cl112": [8.16, 4.73, 6.64]}}], "notes_on_the_results": {"warnings": ["In Si₃N₄, in both HSE06 and r²SCAN, a longer search lowered a few sites of defects in place of N by 2 eV or more, as the network rebonded about them, so these formation energies are the least settled."]}}